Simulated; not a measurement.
{"material": "amorphous SiO₂/largely crystalline HfO₂ with an oxide layer of Hg, at 10.9×10¹⁴ cations/cm²", "family": "thinner and thicker dipole layers between amorphous silica and largely crystalline hafnia", "design": {"dopant": "Hg", "codopant": null, "share": 50, "cations": 12}, "added_cations_1e14_per_cm2": {"Hg": 10.88}, "method": "Learned potentials made this structure. NEP89 quenched the two films, and PET-MAD relaxed them, and then, with every mass set to 25 u, melted the middle of the stack at 5000 K, held it at 3200 K for 4.5 ps, cooled it to 1400 K in 9 ps and then to 100 K, and relaxed it. r²SCAN at 500 eV (PAW, Γ point, dipole correction) then relaxed it for up to 12 steps, towards 0.12 eV/Å. Atoms tagged 0 stayed where the potentials put them, and those tagged 2 moved as one body. The undoped stacks' and crystalline oxides' values were calculated beforehand in the DFT code, with the same PAW files. A threshold shift is the vacuum step of a blank, which is the same stack with a layer of HfO₂, less this stack's. The blank's layer has as many cations as this one. What HSE06 adds to the blank is taken from a blank with eight. No cell was tested for whether bonds still join the silica to the hafnia.", "check_against_measurements": "At this dose the method failed its check. With La, Al and Y, mean shifts from the blank were 0.37 V off, where predicting no shift gives 0.29, though the three came out in the measured order. From the stack with no layer, which wasn't the check's zero, they were 0.20 V off. The measured values were interpolated or scaled from other doses, and the other elements and quantities are unchecked at this one. No measured shift was compared for Hg.", "limits": "There is no silicon channel, gate metal or fixed charge, and the layer was put at the interface by hand. The potentials have no explicit long-range electrostatics. PET-MAD's energies favour large dipoles more than r²SCAN's do, so it probably exaggerates differences between layers. The slab's free faces can set its gap. The melt's height is fixed by an assumed volume for each oxide, which the added thickness mostly repeats.", "note": "This is one small glass. Its step scatters from glass to glass by 0.6 to 1.2 V, depending on the layer, so only the mean of many is a prediction. A state's shares are as the DFT code divides it among the atoms, and another division would give other shares.", "zero_of_the_shifts": "The blank only adds HfO₂ to HfO₂, which should shift nothing, yet its vacuum step lies 0.41 ± 0.05 V from that of the stack with no layer, for an unknown cause. So the zero of these shifts is unsure by about that much, and those from the blank were mostly more negative than the measured ones.", "r2SCAN": {"vacuum_step_hafnia_less_silica_eV": -1.024, "slab_gap_eV": 1.843, "highest_filled_state_shares": {"O": 0.41, "Si": 0.01, "Hf": 0.01, "Hg": 0.57}, "lowest_empty_state_shares": {"O": 0.49, "Si": 0.01, "Hf": 0.03, "Hg": 0.47}, "threshold_shift_V": -0.06, "largest_force_left_eV_per_angstrom": 0.059, "dopants": {"Hg": {"effective_coordination_number": 2.83, "oxygen_bond_angstrom": 2.149, "share_of_its_oxygens_on_Si": 0.46, "share_of_its_oxygens_on_Hf": 0.42}}, "Si_O_Si_bridges": 43, "oxygens_on_one_Si": 10, "O_O_bonds": 1}, "structure_from_the_learned_potentials": {"cell_angstrom": [10.5, 10.5, 30.0], "elements": "O O O Si O O Si O O Si Si Si O O Si Si O Si O Si O Si Si Si O O Si O Si O O O Si Si O O Si O O Si O O Si O O O O O O O O O O Si O Si Si O O Si O O O O O O O O Si O O O O O O O Hf Hf Hf Hf Hf Hf O Hf O Hf O O O O Hf O Hf O O O Hf O O Hf O O O O O O Hf Hf O O O O Hf Hf O O O O O O O O O O Hf O O O O O Hf Hf Hf Hf O Hf O Hf O O O O O Hf Hg O Hg O Hg Hg O Hg Hg Hg O Hg O O O O Hg O O Hg O Hg Hg O", "tags": "100100001000001110111101111100100010100001000010111100110001100001110101211222212111111212221122221122111111212121212111212221212211222212121221111111111111111111111111", "positions_angstrom": [[9.815, 2.749, 13.613], [1.394, 6.51, 7.27], [8.62, 4.161, 5.012], [0.47, 6.851, 10.837], [8.257, 10.079, 8.552], [5.277, 7.773, 5.484], [3.845, 8.242, 6.052], [9.301, 0.424, 6.451], [0.052, 4.511, 16.426], [4.896, 7.31, 8.763], [1.675, 0.043, 8.638], [8.517, 4.153, 8.14], [9.757, 8.275, 7.184], [2.667, 0.768, 7.601], [8.293, 9.912, 10.156], [6.84, 1.873, 10.842], [5.56, 2.297, 11.745], [6.628, 7.547, 6.338], [4.091, 6.069, 9.434], [0.755, 9.919, 11.332], [3.821, 4.279, 11.275], [6.457, 7.865, 11.16], [4.367, 3.67, 6.055], [5.428, 7.792, 17.991], [9.752, 10.258, 10.777], [9.678, 6.192, 11.55], [8.263, 5.452, 11.144], [0.895, 8.277, 11.496], [2.022, 5.938, 5.887], [6.277, 7.185, 7.905], [7.925, 8.457, 10.716], [3.202, 4.806, 5.921], [3.911, 0.792, 6.59], [8.727, 9.536, 7.102], [6.532, 2.537, 9.379], [3.847, 7.892, 7.656], [8.343, 3.041, 12.994], [3.892, 2.138, 5.632], [4.679, 3.568, 7.644], [0.535, 7.675, 7.99], [0.061, 2.708, 6.181], [8.096, 4.564, 12.498], [7.195, 4.681, 5.683], [7.486, 8.92, 6.27], [1.434, 8.998, 8.234], [0.747, 5.16, 5.17], [7.23, 2.511, 14.018], [3.81, 9.864, 5.81], [10.448, 7.094, 9.345], [7.025, 0.285, 10.678], [5.96, 8.421, 12.598], [3.977, 2.145, 9.7], [7.202, 4.192, 7.221], [10.064, 4.243, 5.832], [6.874, 6.288, 11.143], [3.396, 5.791, 10.898], [5.148, 2.332, 8.573], [7.341, 6.294, 5.622], [0.371, 0.977, 8.437], [4.046, 2.688, 11.225], [1.865, 10.472, 10.259], [2.702, 7.331, 5.298], [9.688, 4.899, 7.283], [8.979, 2.593, 8.257], [5.714, 4.137, 5.205], [5.368, 8.241, 10.005], [3.015, 1.981, 12.249], [8.4, 4.767, 9.656], [9.943, 1.676, 7.305], [3.956, 6.87, 11.939], [5.21, 1.019, 7.586], [1.017, 0.04, 12.797], [10.092, 0.82, 24.988], [8.584, 1.571, 19.651], [0.806, 1.54, 20.009], [1.343, 3.213, 22.972], [3.095, 4.63, 23.453], [1.343, 1.968, 24.559], [8.348, 7.212, 24.563], [1.43, 3.231, 20.89], [6.595, 4.632, 23.452], [6.707, 0.489, 19.579], [3.23, 4.414, 21.338], [8.232, 3.206, 20.83], [6.603, 4.45, 21.35], [3.087, 5.353, 19.44], [4.719, 1.168, 19.58], [8.354, 8.462, 22.98], [3.542, 4.63, 17.503], [1.344, 5.741, 23.172], [10.096, 9.877, 23.466], [1.346, 8.462, 22.979], [1.451, 8.158, 20.67], [10.045, 3.908, 21.386], [10.099, 8.509, 24.942], [3.094, 8.511, 24.936], [8.344, 1.966, 24.558], [3.092, 3.263, 24.928], [5.452, 9.113, 19.025], [4.696, 2.822, 20.943], [10.093, 3.262, 24.933], [4.843, 0.492, 23.169], [10.156, 6.965, 20.984], [4.548, 8.043, 16.701], [6.594, 9.642, 21.309], [1.226, 4.737, 19.603], [4.842, 8.182, 20.852], [6.578, 5.556, 19.497], [4.846, 5.745, 23.164], [5.182, 4.065, 19.266], [6.592, 3.262, 24.923], [10.071, 9.6, 21.231], [3.092, 9.879, 23.462], [4.378, 2.623, 17.814], [3.099, 6.068, 24.981], [8.19, 4.471, 19.234], [8.346, 0.489, 23.173], [9.637, 7.244, 19.626], [2.085, 8.703, 15.056], [6.326, 1.641, 17.797], [3.094, 0.822, 24.984], [4.501, 2.593, 15.83], [1.342, 0.49, 23.174], [4.841, 3.218, 22.969], [6.594, 9.88, 23.461], [8.244, 9.569, 19.221], [6.596, 6.068, 24.98], [3.101, 7.033, 21.034], [8.35, 3.213, 22.971], [8.347, 5.742, 23.169], [8.36, 8.371, 20.875], [2.704, 0.674, 19.786], [4.842, 1.968, 24.553], [4.847, 7.215, 24.559], [10.095, 6.067, 24.985], [10.096, 4.628, 23.457], [10.301, 0.641, 17.31], [1.346, 7.214, 24.564], [2.956, 1.102, 17.651], [6.597, 8.51, 24.933], [3.177, 9.57, 21.119], [4.845, 8.467, 22.977], [6.592, 0.822, 24.982], [10.011, 0.167, 19.218], [3.084, 7.822, 13.46], [8.32, 10.241, 15.191], [2.182, 7.685, 16.955], [4.689, 6.778, 19.159], [7.108, 1.966, 15.948], [9.968, 10.459, 14.062], [6.805, 6.92, 17.932], [10.082, 5.564, 18.186], [2.644, 10.344, 16.156], [0.7, 4.164, 13.649], [2.184, 5.466, 13.871], [6.29, 5.784, 15.018], [8.215, 2.285, 11.548], [2.998, 2.915, 19.351], [1.367, 9.618, 19.235], [1.753, 5.861, 10.835], [2.873, 5.052, 15.696], [1.891, 7.027, 18.837], [6.562, 1.906, 21.046], [10.405, 2.584, 16.898], [3.01, 1.751, 21.495], [7.131, 9.29, 13.916], [3.764, 2.235, 14.059], [6.698, 7.104, 20.838]]}, "structure_after_r2SCAN": {"cell_angstrom": [10.5, 10.5, 30.0], "elements": "O O O Si O O Si O O Si Si Si O O Si Si O Si O Si O Si Si Si O O Si O Si O O O Si Si O O Si O O Si O O Si O O O O O O O O O O Si O Si Si O O Si O O O O O O O O Si O O O O O O O Hf Hf Hf Hf Hf Hf O Hf O Hf O O O O Hf O Hf O O O Hf O O Hf O O O O O O Hf Hf O O O O Hf Hf O O O O O O O O O O Hf O O O O O Hf Hf Hf Hf O Hf O Hf O O O O O Hf Hg O Hg O Hg Hg O Hg Hg Hg O Hg O O O O Hg O O Hg O Hg Hg O", "tags": "100100001000001110111101111100100010100001000010111100110001100001110101211222212111111212221122221122111111212121212111212221212211222212121221111111111111111111111111", "positions_angstrom": [[9.959, 2.749, 13.484], [1.394, 6.51, 7.27], [8.62, 4.161, 5.012], [0.492, 6.851, 10.839], [8.257, 10.079, 8.552], [5.277, 7.773, 5.484], [3.845, 8.242, 6.052], [9.301, 0.424, 6.451], [0.425, 4.37, 16.418], [4.896, 7.31, 8.763], [1.675, 0.043, 8.638], [8.517, 4.153, 8.14], [9.757, 8.275, 7.184], [2.667, 0.768, 7.601], [8.311, 9.908, 10.155], [6.889, 1.883, 10.814], [5.631, 2.343, 11.734], [6.628, 7.547, 6.338], [4.114, 6.051, 9.42], [0.782, 9.909, 11.331], [3.828, 4.268, 11.27], [6.474, 7.859, 11.149], [4.367, 3.67, 6.055], [5.809, 7.68, 17.935], [9.772, 10.231, 10.782], [9.701, 6.187, 11.548], [8.288, 5.446, 11.144], [0.917, 8.271, 11.5], [2.022, 5.938, 5.887], [6.277, 7.185, 7.905], [7.933, 8.443, 10.684], [3.202, 4.806, 5.921], [3.911, 0.792, 6.59], [8.727, 9.536, 7.102], [6.549, 2.522, 9.351], [3.847, 7.892, 7.656], [8.471, 3.005, 12.911], [3.892, 2.138, 5.632], [4.679, 3.568, 7.644], [0.535, 7.675, 7.99], [0.061, 2.708, 6.181], [8.137, 4.538, 12.49], [7.195, 4.681, 5.683], [7.486, 8.92, 6.27], [1.434, 8.998, 8.234], [0.747, 5.16, 5.17], [7.424, 2.365, 13.944], [3.81, 9.864, 5.81], [10.467, 7.089, 9.348], [7.059, 0.288, 10.706], [6.008, 8.452, 12.585], [4.001, 2.134, 9.718], [7.202, 4.192, 7.221], [10.064, 4.243, 5.832], [6.896, 6.283, 11.163], [3.421, 5.773, 10.882], [5.148, 2.332, 8.573], [7.341, 6.294, 5.622], [0.371, 0.977, 8.437], [4.095, 2.685, 11.238], [1.882, 10.47, 10.255], [2.702, 7.331, 5.298], [9.688, 4.899, 7.283], [8.979, 2.593, 8.257], [5.714, 4.137, 5.205], [5.369, 8.237, 10.009], [3.107, 1.968, 12.293], [8.403, 4.774, 9.652], [9.943, 1.676, 7.305], [4.019, 6.849, 11.906], [5.21, 1.019, 7.586], [1.07, 0.031, 12.791], [10.526, 0.695, 24.942], [9.025, 1.452, 19.615], [1.238, 1.412, 19.958], [1.777, 3.088, 22.926], [3.529, 4.506, 23.408], [1.777, 1.843, 24.514], [8.782, 7.088, 24.518], [1.849, 3.099, 20.844], [7.029, 4.507, 23.407], [7.135, 0.377, 19.543], [3.657, 4.291, 21.286], [8.66, 3.097, 20.778], [7.035, 4.341, 21.29], [3.513, 5.229, 19.411], [5.149, 1.045, 19.541], [8.788, 8.337, 22.935], [3.94, 4.492, 17.455], [1.778, 5.616, 23.127], [10.53, 9.752, 23.42], [1.78, 8.338, 22.934], [1.868, 8.034, 20.651], [10.474, 3.787, 21.324], [10.533, 8.384, 24.897], [3.528, 8.386, 24.89], [8.778, 1.841, 24.512], [3.526, 3.138, 24.883], [5.876, 8.987, 18.988], [5.128, 2.695, 20.91], [10.527, 3.137, 24.888], [5.277, 0.368, 23.124], [10.575, 6.848, 20.962], [4.889, 7.978, 16.679], [7.028, 9.527, 21.262], [1.656, 4.599, 19.527], [5.267, 8.056, 20.812], [6.992, 5.436, 19.43], [5.28, 5.62, 23.119], [5.587, 3.957, 19.219], [7.026, 3.137, 24.878], [10.502, 9.481, 21.18], [3.526, 9.754, 23.417], [4.773, 2.51, 17.786], [3.533, 5.943, 24.936], [8.606, 4.356, 19.164], [8.78, 0.364, 23.128], [10.111, 7.154, 19.587], [2.301, 8.625, 15.095], [6.741, 1.575, 17.772], [3.528, 0.698, 24.939], [4.837, 2.358, 15.797], [1.776, 0.366, 23.129], [5.275, 3.094, 22.924], [7.028, 9.755, 23.416], [8.672, 9.449, 19.184], [7.03, 5.944, 24.935], [3.52, 6.903, 21.008], [8.784, 3.088, 22.926], [8.781, 5.617, 23.124], [8.78, 8.257, 20.836], [3.139, 0.536, 19.769], [5.276, 1.844, 24.508], [5.281, 7.09, 24.514], [10.529, 5.942, 24.94], [10.53, 4.503, 23.412], [10.702, 0.49, 17.25], [1.78, 7.089, 24.519], [3.354, 0.979, 17.65], [7.031, 8.386, 24.888], [3.606, 9.438, 21.088], [5.279, 8.342, 22.932], [7.026, 0.697, 24.937], [10.442, 0.037, 19.184], [3.224, 7.754, 13.486], [8.44, 10.111, 15.228], [2.428, 7.589, 16.944], [5.095, 6.664, 19.118], [7.421, 1.908, 15.897], [10.064, 10.386, 14.09], [7.175, 6.788, 17.847], [10.502, 5.465, 18.17], [3.002, 10.225, 16.176], [0.826, 4.167, 13.666], [2.296, 5.46, 13.952], [5.934, 5.677, 14.515], [8.299, 2.311, 11.443], [3.42, 2.774, 19.322], [1.795, 9.487, 19.2], [1.781, 5.869, 10.841], [3.121, 4.945, 15.706], [2.335, 6.92, 18.823], [6.998, 1.792, 21.002], [10.792, 2.446, 16.894], [3.442, 1.629, 21.462], [7.237, 9.247, 13.907], [3.971, 2.158, 14.067], [7.138, 6.986, 20.764]]}, "run_times": ["melt and quench of 2 cells with the learned potential PET-MAD, 64 runs (168 atoms): 2,185 to 7,542 s each on 4 vCPUs (AMD EPYC, Intel Xeon).", "r²SCAN relaxation, 117 runs (168 atoms): 182 to 1,627 s each on 16 vCPUs (AMD EPYC, Intel Xeon).", "HSE06 single point, 3 runs (168 atoms): 560 to 1,955 s each on 16 vCPUs (AMD EPYC, Intel Xeon)."]}